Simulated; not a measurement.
{"subject": "A step of wet etching: the Ge–Si bond of GeH(SiH₃)(OH)–SiH₃, attacked in water by water, with 3 further water molecules", "context": "The cluster is a free molecule that stands for one site of SiGe, with no lattice to hold it. The etchant is met in rinses and every aqueous bath. Clusters and etchants are crossed systematically, so this needn't be a workable etch, and one step's rate isn't a film's etch rate.", "cluster_smiles": "[OH][GeH:1]([SiH3])[SiH3:2]", "etchant_smiles": "[OH2:3]", "numbered_atoms": "1 is the centre, 2 leaves it, and 3 or an atom like it attacks. Protons on N, O, S and halogens are free to move, so the names are of the starting forms.", "total_charge": 0, "method": {"search": "A learned potential (OrbMol-v2), with a correction for the solvent that we fitted to DFT, searched at random for the complexes, intermediates and saddles, with protons passing directly or by way of the other molecules. It kept only paths on which the named etchant breaks the named bond, though a water may bind the centre too, and which leave the cluster's other bonds whole. So an attack by another of the molecules, on another bond or on a capping group may be faster. Most of that search ran on a quicker network that we taught to copy the potential, which then refined the lowest. All structures are closed shells, so no path by way of radicals, or of the solid's own electrons and holes, was searched.", "structures_and_vibrations": "B3LYP-D4 in PySCF, in a C-PCM continuum of water with SMD's radii (but at least 2 Å for metals), then converged the lowest candidates, followed each saddle downhill to both its ends by relaxations in short steps, and gave the vibrations, by differences of its forces. Its basis is def2-SVP on H to F, and def2-TZVP on heavier atoms without the main groups' f functions, with diffuse functions on N, chalcogens and halogens. Every structure, vibration and energy here is from DFT or beyond. ", "energies": "Final energies are single points by PySCF, in the def2-TZVPD basis with density fitting, in SMD's continuum of water at 25 °C, with SMD18's radii for Br and I and at least 2 Å for each metal. Elements past Kr have def2's scalar-relativistic core potentials, and there is no other relativity, no spin–orbit coupling and no counterpoise correction. The second continuum is C-PCM, with 1.2 times the van der Waals radii (1.32 Å for H, and at least 2.4 Å for metals) and no surface tensions. The values in a vacuum are on the same structures. There most ions with two or more negative charges don't bind their last electrons, which only the basis holds in. CCSD(T) is a composite estimate of its basis limit in a vacuum, with ωB97M-V's solvation energy added: Hartree–Fock in quadruple zeta, MP2's correlation extrapolated from triple and quadruple zeta (both by PySCF), and Psi4's DLPNO-CCSD(T) less its local MP2 in triple zeta, with its normal cut-offs, but for a tight one on pairs and looser ones on triples. The bases are jun-cc-pV(n+d)Z for H, B to F and Al to Cl, cc-pwCVnZ for the d block, and aug-cc-pwCVnZ less its highest diffuse shell for the heavier p block, with core potentials from Cu on. The d block's outer cores and the heavier p block's d shells are correlated, and other cores are frozen. On 14 small reactions of ours, the local approximation was 0.014 eV (0.6% of their mean size) from canonical CCSD(T) on average, and at most 0.04 eV (3%), and bound every complex a little too weakly.", "charges_and_bond_orders": "Charges, Wiberg's bond orders (both in intrinsic atomic orbitals) and frontier levels are ωB97M-V's in SMD. Atoms are numbered by their lines in that point's own structure, and angles are in degrees.", "free_energies": "A free energy adds to each method's energy the zero-point and thermal terms of a rigid rotor and harmonic oscillator, with Grimme's free-rotor entropy for soft modes, at 1 mol/L. Each state is the lowest arrangement that was found for it, with no symmetry number or entropy of conformers, so values are for one bond. Changes of conformer and of hydrogen bonds, the moves of protons away from an intermediate's centre or within the reactants' and products' complexes, and a metal's uptake of water are all taken to be fast.", "barriers_and_rates": "The barrier is the largest rise in free energy along the path, from the separate reactants, their complex, or any intermediate that is reached before that rise's top. B3LYP-D4, with estimated thermal terms, judges which minima off the path are so reached. But where such a minimum seemed deep enough to raise the barrier, and its way in lay within about 30 kJ/mol of that top, ωB97M-V at 25 °C settles it for all methods. Every method's barrier is along the path that is lowest by ωB97M-V, which needn't be its own lowest. Rates are Eyring's, with no tunnelling or recrossing. The continuum is that of pure water at 25 °C at every temperature, which is a rough stand-in for a hot or concentrated bath, and its own entropy is counted in the energy. Bringing molecules together costs a gas's entropy here, so a barrier from the separate reactants probably grows too fast with temperature, by roughly 15 kJ/mol in 100 K, and these rates give no reliable activation energy."}, "known_errors": "These calculations missed their check against measurements, in every method. On 31 measured rates of molecules in water, ωB97M-V's barriers are 13 kJ/mol (17%) off on average, which is over a hundredfold in rate. It orders 49 of 53 clearly different pairs of molecules' rates rightly, but its differences are about as far off as the measured ones are large. Against 19 etch rates of Si, Ge and their compounds, each taken as one site's barrier, it's 27 kJ/mol (30%) off, and orders only 16 of 21 clear pairs rightly, so it doesn't predict selectivities. Its 22 activation energies are 30 kJ/mol (51%) too low on average. No molecule tested an oxidation, fluoride's attack on Si, or any bond of Si or Ge but Si–O, and nothing tested HfO₂, ZrO₂, a low-k film or any III–V compound but AlN. For bonds of Ge, ωB97M-V rightly makes SiGe slower than Si in TMAH, but with a barrier 40 kJ/mol (46%) too high. That of Ge in H₂O₂ is 57 (83%) too high, which wrongly makes it slower than Si there, though it really etches far faster. In our own tests, three new searches in place of the one, with an earlier and less thorough way of following them up, moved 102 barriers by 4 kJ/mol (6%) on average, 13 of them by over 10, and by at most 26. Converging and vibrating the structures again in a triple-zeta basis on every atom moved 21 smaller cases' barriers by 1.2 kJ/mol (1.4%) on average, and by at most 4. The forces leave out the grid's response. Adding it, on a finer grid, moved 34 structures' free energies by 0.3 kJ/mol on average (0.4% of a typical barrier), and by at most 3.", "separate_reactants": {"about": "The zero of every level is the cluster alone at 1 mol/L, and the etchant together with its waters at 13.8 mol/L, which is pure water's 55.3 shared among such clusters, each in the continuum.", "cluster": {"centre": "Ge2", "centre's_charge": 0.5, "centre's_neighbours": [{"atoms": "Ge2–Si4", "group": "SiH₃, which leaves", "length_ang": 2.402, "bond_order": 0.96, "charge": 0.42}, {"atoms": "Ge2–O1", "group": "OH", "length_ang": 1.845, "bond_order": 0.73, "charge": -0.89, "hydrogen_bonds_accepted": 0, "angle_from_the_leaving_atom": 108}, {"atoms": "Ge2–Si3", "group": "SiH₃", "length_ang": 2.402, "bond_order": 0.96, "charge": 0.42, "angle_from_the_leaving_atom": 115}, {"atoms": "Ge2–H6", "group": "H", "length_ang": 1.542, "bond_order": 0.95, "charge": -0.08, "angle_from_the_leaving_atom": 112}], "highest_filled_eV": -9.269, "lowest_empty_eV": 0.856}, "etchant_with_its_waters": {"molecules": "4 H₂O", "highest_filled_eV": -11.552}}, "mechanism": "direct: no adduct of the new group was found to lie on the path", "lowest_path_found": [{"point": "the reactants' complex", "molecules": "GeSi₂H₈O + 4 H₂O", "free_energy_at_25_C_kJ_per_mol": {"ωB97M-V": 13.8, "PBE0-D3(BJ)": 8.6, "r²SCAN-D4": 9.7, "LC-ωPBE-D3(BJ)": 12.3, "CCSD(T)": 15.6, "ωB97M-V in C-PCM": 14.5}, "energy_without_thermal_terms_by_ωB97M-V_kJ_per_mol": -31.5, "centre": "Ge2", "centre's_charge": 0.49, "centre's_neighbours": [{"atoms": "Ge2–Si4", "group": "SiH₃, which leaves", "length_ang": 2.402, "bond_order": 0.96, "charge": 0.41}, {"atoms": "Ge2–O1", "group": "OH", "length_ang": 1.842, "bond_order": 0.73, "charge": -0.85, "hydrogen_bonds_accepted": 1, "angle_from_the_leaving_atom": 109}, {"atoms": "Ge2–Si3", "group": "SiH₃", "length_ang": 2.401, "bond_order": 0.97, "charge": 0.42, "angle_from_the_leaving_atom": 114}, {"atoms": "Ge2–H10", "group": "H", "length_ang": 1.543, "bond_order": 0.95, "charge": -0.08, "angle_from_the_leaving_atom": 111}]}, {"point": "saddle 1", "what": "Between the two ends of its descents, Ge2–O5 forms, Ge2–Si4 breaks and H17 moves from O5 to Si4.", "unstable_mode_per_cm": "103i", "that_mode_mostly_changes": ["Si4–H17", "Ge2–Si4"], "free_energy_at_25_C_kJ_per_mol": {"ωB97M-V": 166.6, "PBE0-D3(BJ)": 160.8, "r²SCAN-D4": 159.8, "LC-ωPBE-D3(BJ)": 176.7, "CCSD(T)": 183.2, "ωB97M-V in C-PCM": 174.6}, "energy_without_thermal_terms_by_ωB97M-V_kJ_per_mol": 123.4, "centre": "Ge2", "centre's_charge": 0.92, "centre's_neighbours": [{"atoms": "Ge2–Si4", "group": "SiH₃, which leaves", "length_ang": 3.349, "bond_order": 0.21, "charge": -0.23}, {"atoms": "Ge2–O1", "group": "OH", "length_ang": 1.84, "bond_order": 0.71, "charge": -0.85, "hydrogen_bonds_accepted": 1, "angle_from_the_leaving_atom": 163}, {"atoms": "Ge2–Si3", "group": "SiH₃", "length_ang": 2.383, "bond_order": 0.95, "charge": 0.44, "angle_from_the_leaving_atom": 76}, {"atoms": "Ge2–O5", "group": "OH₂", "length_ang": 1.926, "bond_order": 0.54, "charge": -0.7, "hydrogen_bonds_accepted": 0, "angle_from_the_leaving_atom": 71}, {"atoms": "Ge2–H10", "group": "H", "length_ang": 1.53, "bond_order": 0.93, "charge": -0.06, "angle_from_the_leaving_atom": 85}], "other_changing_bonds": [{"atoms": "Si4–H17", "length_ang": 2.409, "bond_order": 0.1}]}, {"point": "the products' complex", "molecules": "GeSiH₆O₂ + SiH₄ + 3 H₂O", "free_energy_at_25_C_kJ_per_mol": {"ωB97M-V": -5.3, "PBE0-D3(BJ)": 9.4, "r²SCAN-D4": 0.1, "LC-ωPBE-D3(BJ)": -0.2, "CCSD(T)": 3.0, "ωB97M-V in C-PCM": -3.7}, "energy_without_thermal_terms_by_ωB97M-V_kJ_per_mol": -40.2, "centre": "Ge2", "centre's_charge": 1.0, "centre's_neighbours": [{"atoms": "Ge2–Si4", "group": "SiH₄, which leaves", "length_ang": 4.111, "bond_order": 0, "charge": 0.57}, {"atoms": "Ge2–O1", "group": "OH", "length_ang": 1.835, "bond_order": 0.71, "charge": -0.85, "hydrogen_bonds_accepted": 1}, {"atoms": "Ge2–Si3", "group": "SiH₃", "length_ang": 2.4, "bond_order": 0.95, "charge": 0.4}, {"atoms": "Ge2–O5", "group": "OH", "length_ang": 1.801, "bond_order": 0.79, "charge": -0.89, "hydrogen_bonds_accepted": 0}, {"atoms": "Ge2–H10", "group": "H", "length_ang": 1.537, "bond_order": 0.92, "charge": -0.1}]}], "barrier": {"at_25_C_kJ_per_mol": {"ωB97M-V": 166.6, "PBE0-D3(BJ)": 160.8, "r²SCAN-D4": 159.8, "LC-ωPBE-D3(BJ)": 176.7, "CCSD(T)": 183.2, "ωB97M-V in C-PCM": 174.6}, "range_over_the_methods_kJ_per_mol": 23.4, "that_range_as_percent_of_ωB97M-V's_barrier": 14, "by_ωB97M-V_it_runs": "from the separate reactants to saddle 1", "its_parts_by_ωB97M-V_kJ_per_mol": {"energy_in_a_vacuum": 132.4, "the_continuum": -9.0, "zero_point_energy": -2.0, "thermal_enthalpy": -1.1, "minus_T_times_entropy": 46.2}, "the_same_rise_by_the_structures'_B3LYP-D4_kJ_per_mol": 175.7}, "rates": [{"celsius": 25, "barrier_by_ωB97M-V_kJ_per_mol": 166.6, "log10_of_the_rate_per_second_in_pure_water": {"ωB97M-V": -16.4, "PBE0-D3(BJ)": -15.4, "r²SCAN-D4": -15.2, "LC-ωPBE-D3(BJ)": -18.2, "CCSD(T)": -19.3, "ωB97M-V in C-PCM": -17.8}}, {"celsius": 80, "barrier_by_ωB97M-V_kJ_per_mol": 175.4, "log10_of_the_rate_per_second_in_pure_water": {"ωB97M-V": -13.1, "PBE0-D3(BJ)": -12.2, "r²SCAN-D4": -12.1, "LC-ωPBE-D3(BJ)": -14.6, "CCSD(T)": -15.5, "ωB97M-V in C-PCM": -14.3}}, {"celsius": 160, "barrier_by_ωB97M-V_kJ_per_mol": 188.3, "log10_of_the_rate_per_second_in_pure_water": {"ωB97M-V": -9.7, "PBE0-D3(BJ)": -9.1, "r²SCAN-D4": -8.9, "LC-ωPBE-D3(BJ)": -11.0, "CCSD(T)": -11.8, "ωB97M-V in C-PCM": -10.7}}], "another_path": {"mechanism": "direct: no adduct of the new group was found to lie on the path", "points": ["the reactants' complex", {"point": "held point 1", "what": "No lower saddle was found for this part, in which Ge2–O5 forms, Ge2–Si4 breaks and H18 moves from O5 to O8. In its place this is the structure relaxed with Ge2–Si4 held apart, from which DFT falls to the bonded side when it's let go.", "force_left_on_that_bond_eV_per_ang": 0.02, "free_energy_at_25_C_kJ_per_mol": {"ωB97M-V": 169.0, "PBE0-D3(BJ)": 163.3, "r²SCAN-D4": 160.3, "LC-ωPBE-D3(BJ)": 178.5, "CCSD(T)": 183.9, "ωB97M-V in C-PCM": 181.7}, "energy_without_thermal_terms_by_ωB97M-V_kJ_per_mol": 126.8, "centre": "Ge2", "centre's_charge": 1.01, "centre's_neighbours": [{"atoms": "Ge2–Si4", "group": "SiH₃, which leaves", "length_ang": 3.909, "bond_order": 0.05, "charge": -0.29}, {"atoms": "Ge2–O1", "group": "OH", "length_ang": 1.818, "bond_order": 0.73, "charge": -0.86, "hydrogen_bonds_accepted": 1, "angle_from_the_leaving_atom": 58}, {"atoms": "Ge2–Si3", "group": "SiH₃", "length_ang": 2.396, "bond_order": 0.94, "charge": 0.39, "angle_from_the_leaving_atom": 72}, {"atoms": "Ge2–O5", "group": "OH", "length_ang": 1.846, "bond_order": 0.69, "charge": -0.82, "hydrogen_bonds_accepted": 1, "angle_from_the_leaving_atom": 151}, {"atoms": "Ge2–H10", "group": "H", "length_ang": 1.54, "bond_order": 0.91, "charge": -0.09, "angle_from_the_leaving_atom": 97}]}, {"point": "intermediate 1", "what": "an intermediate with the bond broken and a new group on the centre", "molecules": "GeSiH₆O₂ + SiH₃⁻ + H₃O⁺ + 2 H₂O", "free_energy_at_25_C_kJ_per_mol": {"ωB97M-V": 157.1, "PBE0-D3(BJ)": 149.0, "r²SCAN-D4": 145.7, "LC-ωPBE-D3(BJ)": 166.9, "CCSD(T)": 170.9, "ωB97M-V in C-PCM": 165.3}, "energy_without_thermal_terms_by_ωB97M-V_kJ_per_mol": 114.3, "centre": "Ge2", "centre's_charge": 0.99, "centre's_neighbours": [{"atoms": "Ge2–Si4", "group": "SiH₃, which leaves", "length_ang": 4.18, "bond_order": 0, "charge": -0.24}, {"atoms": "Ge2–O1", "group": "OH", "length_ang": 1.826, "bond_order": 0.73, "charge": -0.82, "hydrogen_bonds_accepted": 1, "angle_from_the_leaving_atom": 48}, {"atoms": "Ge2–Si3", "group": "SiH₃", "length_ang": 2.399, "bond_order": 0.95, "charge": 0.42, "angle_from_the_leaving_atom": 71}, {"atoms": "Ge2–O8", "group": "OH", "length_ang": 1.834, "bond_order": 0.72, "charge": -0.84, "hydrogen_bonds_accepted": 1, "angle_from_the_leaving_atom": 96}, {"atoms": "Ge2–H10", "group": "H", "length_ang": 1.532, "bond_order": 0.93, "charge": -0.08, "angle_from_the_leaving_atom": 151}]}, {"point": "saddle 2", "what": "Between the two ends of its descents, H9 moves from O1 to Si4 and H19 moves from O6 to O1.", "unstable_mode_per_cm": "714i", "that_mode_mostly_changes": ["O6–H19", "O1–H19"], "free_energy_at_25_C_kJ_per_mol": {"ωB97M-V": 150.5, "PBE0-D3(BJ)": 141.1, "r²SCAN-D4": 136.1, "LC-ωPBE-D3(BJ)": 157.9, "CCSD(T)": 164.7, "ωB97M-V in C-PCM": 156.8}, "energy_without_thermal_terms_by_ωB97M-V_kJ_per_mol": 120.2, "note": "By ωB97M-V, with the thermal terms, it lies under a neighbouring minimum, and so is no barrier from that side.", "centre": "Ge2", "centre's_charge": 0.99, "centre's_neighbours": [{"atoms": "Ge2–Si4", "group": "SiH₃, which leaves", "length_ang": 4.164, "bond_order": 0, "charge": -0.19}, {"atoms": "Ge2–O1", "group": "OH₂", "length_ang": 1.849, "bond_order": 0.67, "charge": -0.76, "hydrogen_bonds_accepted": 0, "angle_from_the_leaving_atom": 46}, {"atoms": "Ge2–Si3", "group": "SiH₃", "length_ang": 2.398, "bond_order": 0.95, "charge": 0.43, "angle_from_the_leaving_atom": 71}, {"atoms": "Ge2–O8", "group": "OH", "length_ang": 1.824, "bond_order": 0.74, "charge": -0.83, "hydrogen_bonds_accepted": 1, "angle_from_the_leaving_atom": 95}, {"atoms": "Ge2–H10", "group": "H", "length_ang": 1.53, "bond_order": 0.94, "charge": -0.07, "angle_from_the_leaving_atom": 149}], "other_changing_bonds": [{"atoms": "O1–H9", "length_ang": 1.07, "bond_order": 0.59}, {"atoms": "O1–H19", "length_ang": 1.193, "bond_order": 0.44}, {"atoms": "Si4–H9", "length_ang": 2.092, "bond_order": 0.3}, {"atoms": "O6–H19", "length_ang": 1.228, "bond_order": 0.4}]}, "the products' complex"], "barrier_at_25_C_kJ_per_mol": {"ωB97M-V": 169.0, "PBE0-D3(BJ)": 163.3, "r²SCAN-D4": 160.3, "LC-ωPBE-D3(BJ)": 178.5, "CCSD(T)": 183.9, "ωB97M-V in C-PCM": 181.7}}, "a_third_path": {"mechanism": "direct: no adduct of the new group was found to lie on the path", "points": ["the reactants' complex", {"point": "saddle 3", "what": "Between the two ends of its descents, Ge2–O8 forms and Ge2–Si4 breaks.", "unstable_mode_per_cm": "89i", "that_mode_mostly_changes": ["Ge2–Si4"], "free_energy_at_25_C_kJ_per_mol": {"ωB97M-V": 169.0, "PBE0-D3(BJ)": 161.7, "r²SCAN-D4": 160.2, "LC-ωPBE-D3(BJ)": 179.2, "CCSD(T)": 185.9, "ωB97M-V in C-PCM": 174.4}, "energy_without_thermal_terms_by_ωB97M-V_kJ_per_mol": 123.7, "centre": "Ge2", "centre's_charge": 0.89, "centre's_neighbours": [{"atoms": "Ge2–Si4", "group": "SiH₃, which leaves", "length_ang": 3.128, "bond_order": 0.28, "charge": -0.2}, {"atoms": "Ge2–O1", "group": "OH", "length_ang": 1.861, "bond_order": 0.66, "charge": -0.85, "hydrogen_bonds_accepted": 1, "angle_from_the_leaving_atom": 166}, {"atoms": "Ge2–Si3", "group": "SiH₃", "length_ang": 2.382, "bond_order": 0.95, "charge": 0.46, "angle_from_the_leaving_atom": 81}, {"atoms": "Ge2–O8", "group": "OH₂", "length_ang": 1.917, "bond_order": 0.56, "charge": -0.69, "hydrogen_bonds_accepted": 0, "angle_from_the_leaving_atom": 93}, {"atoms": "Ge2–H10", "group": "H", "length_ang": 1.53, "bond_order": 0.91, "charge": -0.07, "angle_from_the_leaving_atom": 70}]}, {"point": "intermediate 2", "what": "an intermediate with the bond broken and a new group on the centre", "molecules": "GeSiH₇O₂⁺ + SiH₃⁻ + 3 H₂O", "free_energy_at_25_C_kJ_per_mol": {"ωB97M-V": 157.4, "PBE0-D3(BJ)": 151.1, "r²SCAN-D4": 148.1, "LC-ωPBE-D3(BJ)": 166.8, "CCSD(T)": 172.5, "ωB97M-V in C-PCM": 168.5}, "energy_without_thermal_terms_by_ωB97M-V_kJ_per_mol": 114.1, "centre": "Ge2", "centre's_charge": 0.98, "centre's_neighbours": [{"atoms": "Ge2–Si4", "group": "SiH₃, which leaves", "length_ang": 4.201, "bond_order": 0, "charge": -0.28}, {"atoms": "Ge2–O1", "group": "OH", "length_ang": 1.802, "bond_order": 0.79, "charge": -0.83, "hydrogen_bonds_accepted": 1, "angle_from_the_leaving_atom": 50}, {"atoms": "Ge2–Si3", "group": "SiH₃", "length_ang": 2.398, "bond_order": 0.95, "charge": 0.45, "angle_from_the_leaving_atom": 67}, {"atoms": "Ge2–O8", "group": "OH₂", "length_ang": 1.91, "bond_order": 0.58, "charge": -0.7, "hydrogen_bonds_accepted": 0, "angle_from_the_leaving_atom": 95}, {"atoms": "Ge2–H10", "group": "H", "length_ang": 1.528, "bond_order": 0.94, "charge": -0.05, "angle_from_the_leaving_atom": 154}]}, {"point": "saddle 4", "what": "Between the two ends of its descents, H18 moves from O5 to Si4 and H23 moves from O8 to O5.", "unstable_mode_per_cm": "715i", "that_mode_mostly_changes": ["O5–H23", "O8–H23"], "free_energy_at_25_C_kJ_per_mol": {"ωB97M-V": 153.3, "PBE0-D3(BJ)": 144.9, "r²SCAN-D4": 140.6, "LC-ωPBE-D3(BJ)": 160.0, "CCSD(T)": 170.9, "ωB97M-V in C-PCM": 160.9}, "energy_without_thermal_terms_by_ωB97M-V_kJ_per_mol": 121.4, "note": "By ωB97M-V, with the thermal terms, it lies under a neighbouring minimum, and so is no barrier from that side.", "centre": "Ge2", "centre's_charge": 0.98, "centre's_neighbours": [{"atoms": "Ge2–Si4", "group": "SiH₃, which leaves", "length_ang": 4.203, "bond_order": 0, "charge": -0.21}, {"atoms": "Ge2–O1", "group": "OH", "length_ang": 1.816, "bond_order": 0.76, "charge": -0.83, "hydrogen_bonds_accepted": 1, "angle_from_the_leaving_atom": 60}, {"atoms": "Ge2–Si3", "group": "SiH₃", "length_ang": 2.401, "bond_order": 0.95, "charge": 0.44, "angle_from_the_leaving_atom": 68}, {"atoms": "Ge2–O8", "group": "OH₂", "length_ang": 1.86, "bond_order": 0.66, "charge": -0.76, "hydrogen_bonds_accepted": 0, "angle_from_the_leaving_atom": 82}, {"atoms": "Ge2–H10", "group": "H", "length_ang": 1.531, "bond_order": 0.94, "charge": -0.07, "angle_from_the_leaving_atom": 163}], "other_changing_bonds": [{"atoms": "Si4–H18", "length_ang": 2.135, "bond_order": 0.29}, {"atoms": "O5–H18", "length_ang": 1.062, "bond_order": 0.6}, {"atoms": "O5–H23", "length_ang": 1.212, "bond_order": 0.41}, {"atoms": "O8–H23", "length_ang": 1.203, "bond_order": 0.42}]}, "the products' complex"], "barrier_at_25_C_kJ_per_mol": {"ωB97M-V": 169.0, "PBE0-D3(BJ)": 161.7, "r²SCAN-D4": 160.2, "LC-ωPBE-D3(BJ)": 179.2, "CCSD(T)": 185.9, "ωB97M-V in C-PCM": 174.4}}, "net_reaction": {"about": "That bond's reaction with the neutral reagent, between separate molecules in the continuum with no explicit water, each at 1 mol/L but for water, which is pure. Against eight measured equilibria, ωB97M-V's net reactions are 28 kJ/mol (109%) too favourable for the four in which HF replaces a borate's OH, and 6 (47%) off on average for the rest.", "smiles": "O + [OH][GeH]([SiH3])[SiH3] >> [OH][GeH]([OH])[SiH3] + [SiH4]", "free_energy_at_25_C_kJ_per_mol": {"ωB97M-V": -33.1, "PBE0-D3(BJ)": -16.0, "r²SCAN-D4": -27.5, "LC-ωPBE-D3(BJ)": -24.0, "CCSD(T)": -26.7, "ωB97M-V in C-PCM": -34.2}, "energy_without_thermal_terms_by_ωB97M-V_kJ_per_mol": -15.3}, "other_saddles_or_held_points": {"about": "These are the structures' own B3LYP-D4 energies, with no thermal terms, above the reactants' complex. None is on the paths above.", "list": [{"between": ["the reactants' complex", "a side reaction's product"], "is_a_saddle": true, "energy_kJ_per_mol": 102.1, "changing_bonds_ang": ["O–Ge 2.10", "O–H 1.51", "Ge–O 2.08", "O–H 1.04", "O–H 1.38", "O–H 1.09", "O–H 1.05", "O–H 1.48", "O–H 1.02", "O–H 1.57"]}, {"between": ["intermediate 1", "an adduct"], "is_a_saddle": true, "energy_kJ_per_mol": 160.9, "changing_bonds_ang": ["Ge–Si 3.50"]}]}, "starts_in_the_search": 8481, "series": ["Ge(SiH₃)–SiH₃, with H or OH on the centre, in which what changes is the number of OH groups on the centre", "GeH(SiH₃)(OH)–SiH₃ with each etchant"], "structures_ang": {"the separate cluster": ["O -0.062 -1.923 1.148", "Ge 0.509 -0.267 0.570", "Si -1.205 1.333 1.089", "Si 1.058 -0.444 -1.761", "H -0.868 -2.200 0.685", "H 1.766 -0.060 1.440", "H -2.443 0.994 0.341", "H -0.759 2.695 0.695", "H -1.500 1.316 2.546", "H -0.163 -0.792 -2.533", "H 1.589 0.853 -2.253", "H 2.079 -1.503 -1.968"], "the reactants' complex": ["O 0.393 -1.240 1.150", "Ge -0.458 -1.864 -0.359", "Si -2.779 -2.148 0.185", "Si -0.045 -0.335 -2.166", "O -0.927 0.951 2.096", "O 2.884 -0.341 0.665", "O 2.439 2.166 -0.300", "O -0.110 2.888 0.353", "H -0.083 -0.451 1.517", "H 0.248 -3.215 -0.599", "H -3.510 -2.680 -0.995", "H -3.362 -0.835 0.564", "H -2.933 -3.091 1.323", "H -0.714 0.963 -1.900", "H -0.595 -0.910 -3.422", "H 1.413 -0.107 -2.335", "H -1.879 0.825 1.965", "H -0.673 1.671 1.462", "H 3.366 -0.331 1.506", "H 1.981 -0.699 0.885", "H 2.551 2.100 -1.260", "H 2.622 1.252 0.042", "H -0.637 2.807 -0.457", "H 0.808 2.625 0.082"], "saddle 1": ["O 1.479 -1.660 1.837", "Ge 0.053 -1.670 0.673", "Si 1.059 -1.133 -1.420", "Si -2.529 -0.731 -1.242", "O -0.874 -0.223 1.542", "O -0.591 2.579 -1.138", "O 2.797 0.743 1.565", "O 0.360 1.907 1.340", "H 1.232 -1.884 2.749", "H -0.799 -2.901 0.993", "H 2.481 -1.564 -1.389", "H 0.981 0.330 -1.609", "H 0.332 -1.852 -2.490", "H -2.619 -1.894 -2.209", "H -2.217 0.377 -2.244", "H -4.011 -0.451 -1.064", "H -1.652 -0.136 0.922", "H -0.338 0.724 1.489", "H -1.227 3.309 -1.083", "H -1.114 1.820 -1.454", "H 3.363 0.659 0.783", "H 2.417 -0.158 1.708", "H 0.112 2.201 0.427", "H 1.307 1.609 1.313"], "the products' complex": ["O 0.524 -1.643 2.124", "Ge -0.651 -1.494 0.722", "Si 0.779 -1.371 -1.203", "Si -2.991 0.209 -2.198", "O -1.628 -0.009 1.012", "O 2.837 -0.235 2.010", "O 2.296 2.089 0.696", "O -0.376 2.275 0.191", "H 0.082 -1.747 2.982", "H -1.667 -2.639 0.859", "H 1.914 -2.304 -0.996", "H 1.279 0.014 -1.359", "H 0.011 -1.773 -2.405", "H -3.524 0.233 -3.584", "H -3.894 0.982 -1.312", "H -2.909 -1.196 -1.733", "H -1.637 0.814 -2.189", "H -1.159 0.818 0.728", "H 3.451 -0.805 1.524", "H 2.003 -0.763 2.089", "H 2.511 1.249 1.178", "H 2.609 2.800 1.274", "H -0.456 2.281 -0.775", "H 0.598 2.214 0.366"], "held point 1": ["O -0.431 -0.769 1.877", "Ge -1.620 -0.298 0.586", "Si -0.673 -0.624 -1.590", "Si 0.236 -3.738 0.544", "O -1.686 1.504 0.980", "O 1.056 2.831 -1.928", "O 1.827 0.704 1.660", "O 0.570 2.647 0.616", "H -0.140 -1.703 1.619", "H -3.016 -0.853 0.923", "H 0.800 -0.510 -1.480", "H -1.185 0.438 -2.497", "H -1.059 -1.954 -2.117", "H 1.204 -3.845 -0.630", "H -0.893 -4.566 -0.065", "H 0.845 -4.848 1.398", "H -2.460 1.942 0.591", "H -0.383 2.277 0.728", "H 1.370 3.714 -2.181", "H 0.261 2.684 -2.465", "H 2.414 0.245 1.038", "H 1.039 0.101 1.770", "H 0.755 2.726 -0.381", "H 1.172 1.895 1.003"], "intermediate 1": ["O 1.018 -0.223 -0.936", "Ge 0.276 1.312 -1.589", "Si 1.220 3.215 -0.474", "Si 1.503 0.197 2.248", "O -0.349 -2.957 1.606", "O -0.371 -2.333 -0.917", "O -2.610 -1.266 -1.554", "O -1.525 1.197 -1.258", "H 1.247 -0.093 0.056", "H 0.345 1.151 -3.111", "H 0.512 3.420 0.811", "H 1.034 4.404 -1.344", "H 2.664 2.973 -0.252", "H 0.992 -1.022 3.029", "H 0.721 1.240 3.034", "H 2.828 0.330 2.988", "H -1.231 -2.977 2.012", "H 0.127 -2.241 2.077", "H 0.232 -1.481 -0.961", "H -0.404 -2.599 0.066", "H -1.306 -1.998 -1.184", "H -2.873 -1.410 -2.477", "H -1.759 1.487 -0.362", "H -2.292 -0.325 -1.508"], "saddle 2": ["O 0.888 -0.176 -0.820", "Ge 0.195 1.374 -1.552", "Si 1.257 3.223 -0.452", "Si 1.293 0.202 2.291", "O -0.340 -3.065 1.544", "O -0.355 -2.245 -1.010", "O -2.720 -1.167 -1.551", "O -1.597 1.313 -1.219", "H 1.073 -0.047 0.225", "H 0.279 1.142 -3.061", "H 0.567 3.467 0.834", "H 1.136 4.412 -1.332", "H 2.683 2.883 -0.240", "H 0.916 -1.064 3.063", "H 0.425 1.178 3.066", "H 2.621 0.471 2.974", "H 0.157 -3.882 1.714", "H 0.138 -2.375 2.044", "H 0.282 -1.197 -0.940", "H -0.374 -2.607 -0.079", "H -1.289 -1.952 -1.227", "H -3.019 -1.268 -2.467", "H -1.822 1.615 -0.323", "H -2.393 -0.235 -1.482"], "saddle 3": ["O -0.043 1.823 1.591", "Ge 0.257 0.131 0.875", "Si -0.732 -1.504 2.296", "Si 1.482 -2.456 -0.386", "O -0.062 2.244 -2.193", "O -1.595 -1.820 -1.669", "O 0.710 3.786 -0.130", "O -0.903 0.439 -0.620", "H -0.936 1.933 1.956", "H 1.708 0.381 0.460", "H 0.335 -2.429 2.737", "H -1.357 -0.854 3.481", "H -1.773 -2.205 1.512", "H 2.482 -2.428 0.753", "H 1.464 -3.950 -0.664", "H 2.385 -2.004 -1.520", "H 0.269 2.900 -1.519", "H 0.720 1.968 -2.698", "H -2.372 -2.201 -1.227", "H -0.815 -2.210 -1.198", "H 0.411 3.137 0.560", "H 0.168 4.577 0.007", "H -0.558 1.133 -1.309", "H -1.245 -0.391 -1.096"], "intermediate 2": ["O 0.862 -0.872 -0.846", "Ge -0.340 0.279 -1.536", "Si 0.329 2.577 -1.383", "Si 2.578 0.913 1.418", "O -0.768 0.518 1.994", "O -0.260 -3.315 -0.289", "O -2.729 -2.241 -0.270", "O -1.799 0.120 -0.314", "H 1.326 -0.432 -0.073", "H -0.904 -0.391 -2.788", "H 1.800 2.633 -1.539", "H -0.101 3.092 -0.065", "H -0.341 3.318 -2.478", "H 3.794 0.896 0.504", "H 3.252 0.405 2.684", "H 2.582 2.398 1.745", "H -0.962 1.390 2.373", "H 0.199 0.552 1.750", "H 0.223 -2.465 -0.438", "H 0.026 -3.622 0.585", "H -1.869 -2.747 -0.277", "H -3.187 -2.488 -1.089", "H -1.473 0.306 0.646", "H -2.235 -0.824 -0.314"], "saddle 4": ["O 0.903 -0.869 -1.183", "Ge -0.404 0.346 -1.515", "Si 0.344 2.622 -1.354", "Si 2.207 0.908 1.731", "O -0.974 0.897 2.026", "O -0.070 -3.376 -0.620", "O -2.502 -2.352 0.012", "O -1.652 0.115 -0.155", "H 1.548 -0.553 -0.518", "H -1.104 -0.216 -2.755", "H 1.809 2.617 -1.143", "H -0.363 3.269 -0.226", "H 0.009 3.296 -2.632", "H 2.786 0.141 0.540", "H 3.010 0.209 2.816", "H 3.053 2.160 1.584", "H -1.278 1.813 2.151", "H 0.084 0.950 1.953", "H 0.361 -2.504 -0.800", "H 0.401 -3.738 0.147", "H -1.661 -2.829 -0.216", "H -3.132 -2.589 -0.686", "H -1.345 0.507 0.941", "H -2.030 -0.824 -0.099"]}, "run_times": ["search by a learned potential (OrbMol-v2) plus a model of solvation (24 atoms): 659 s on 32 vCPUs (AMD EPYC).", "convergence of saddles, with the descents to their ends, by B3LYP-D4 in C-PCM water, in PySCF, 7 runs (24 atoms): 480 to 1,210 s each on 8 vCPUs (AMD EPYC, Intel Xeon).", "relaxation of the lowest candidates by B3LYP-D4 in C-PCM water, in PySCF, 4 runs (24 atoms): 297 to 389 s each on 8 vCPUs (AMD EPYC, Intel Xeon).", "vibrations by B3LYP-D4 in C-PCM water, in PySCF, 9 runs (24 atoms): 603 to 955 s each on 16 vCPUs (AMD EPYC, Intel Xeon).", "def2-TZVPD single points in PySCF, in four functionals in SMD water, and in ωB97M-V also in C-PCM and a vacuum, 15 runs (3 to 24 atoms): 18 to 844 s each on 4 vCPUs (AMD EPYC).", "search by a learned potential (OrbMol-v2) plus a model of solvation, 2 runs (12 atoms): 15 to 287 s each on 16 vCPUs (AMD EPYC).", "relaxation of the lowest candidates by B3LYP-D4 in C-PCM water, in PySCF, 5 runs (3 to 12 atoms): 15 to 133 s each on 4 vCPUs (AMD EPYC).", "vibrations by B3LYP-D4 in C-PCM water, in PySCF, 5 runs (3 to 12 atoms): 7 to 249 s each on 4 vCPUs (AMD EPYC, Intel Xeon).", "search by a learned potential (OrbMol-v2) plus a model of solvation, 3 runs (3 to 10 atoms): 10 to 291 s each on 4 vCPUs (AMD EPYC)."]}